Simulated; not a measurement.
{"reaction": "[Pt(C₃H₂O₄)(H₂O)₂] ⇌ [Pt(C₃H₂O₄)(OH)(H₂O)]⁻ + H⁺", "what": "Loss of a proton from Pt(II) with 1 × malonate, at a net charge of 0", "ligand": {"name": "malonate", "as_a_neutral_molecule": "C₃H₄O₄", "SMILES_without_its_movable_protons,_and_with_its_donors_numbered": "[O-:1]C(=[O:2])CC([O-:3])=[O:4]"}, "about": "An equilibrium in water at 25 °C and infinite dilution, of the sort that decides what wet etches, cleans and polishes dissolve and keep in solution. A complex here has one central atom, and is given in its lowest form found, with whatever number of bound waters that has. Ions and ligands are crossed to fill series, so many of these species would really precipitate, polymerise or react further, or form too slowly to be seen, and none of that is considered.", "series": ["Loss of a proton from M(II) with 1 × malonate, at a net charge of 0", "Loss of a proton from Pt(II) with 1 × L, at a net charge of 0", "Loss of a proton from Pt(II) with n × malonate, at a net charge of +2 − 2n", "Loss of a proton from Pt(II) with 1 × malonate, at a net charge of q"], "method": {"solvent": "There are two models of the water, both inside a continuum. The fuller one gives each solute 12 explicit outer waters, beyond any that are bound to its centre. The other has no outer waters. The continuum has no hydrogen bonds, and hydrates small or highly charged ions too weakly, so without outer waters a reaction that neutralises charge is often too favourable by many powers of ten.", "structures": "The learned potential OrbMol-v2, with a cheap continuum and corrections from DFT, searched the number of bound waters, the donors, the protons' places, the shape and the conformation. The lowest forms were then relaxed in B3LYP-D4 by PySCF, in C-PCM water with SMD's radii, with def2-SVP on H to F, def2-TZVP on heavier atoms (less the main groups' f functions), and diffuse functions on N, chalcogens and halogens. They were ranked by their free energy in ωB97M-V, the main method, less 8 kJ/mol for each bound water, which is our estimate of its gain from outer waters. The lowest was given outer waters, as were any close second and any likely form with one or two more bound waters, which may last only among outer ones. The lowest of those was then taken, by that method and the potential's vibrations, or by DFT's own where those were in doubt. It's used in every method. The model with no outer waters uses the form from which that cluster was begun, which needn't be its own lowest. Except under its clusters, a species is described below as it is with no outer waters.", "outer_waters": "The learned potential searched about 250 arrangements of the outer waters on that form, and B3LYP-D4 relaxed the whole of the likeliest cluster in which the solute keeps its protons and ligands. Its vibrations are from one-sided differences of DFT's forces, less the potential's estimate of their anharmonic error. A solute X has the chemical potential of X(H₂O)₁₂, less that of (H₂O)₁₂ at a twelfth of the liquid's concentration. One minimum so stands for the liquid's many arrangements. Bound waters may come off as it relaxes, which leaves more than 12 outer ones, and those further ones are subtracted at water's own chemical potential. The solute's conformation isn't searched again among the waters, so it may keep an inner hydrogen bond that they would really open. A free ligand, or an ion with only water's ligands, usually has the mean of two or three independent searches. Any CCSD(T) value with outer waters is ωB97M-V's, plus what CCSD(T) changes in the reaction without them, in which each proton is for this counted as H₃O⁺ less H₂O. There is none if a species has another form among the waters.", "free_energies": "All methods share the terms for nuclear motion: a rigid rotor with B3LYP-D4's unscaled harmonic vibrations, from differences of its forces, with Grimme's free-rotor entropy for modes under about 100 cm⁻¹. Small imaginary wavenumbers, which waters' nearly free turns often give, count as real. The terms include the spin's multiplicity and the symmetry number, which for a complex and its clusters is that of its donors on the nearest ideal polyhedron, halved if it's chiral and its ligand isn't. A linear complex has the whole molecule's, if that is larger. Other forms, conformers and orbital degeneracy aren't counted. Solutes are at 1 mol/L, and water is the pure liquid.", "stand_ins": "So it searched again, with a closed-shell element standing in for the centre, for the forms and outer waters of [Pt(C₃H₂O₄)(OH)(H₂O)]⁻. DFT relaxed both results with the real element, and the second was taken if it was clearly lower or a new form.", "energies": "Final energies are single points by PySCF, in the def2-TZVPD basis with density fitting, in SMD's continuum of water at 25 °C, with SMD18's radii for Br and I and at least 2 Å for each metal. Elements past Kr have def2's scalar-relativistic core potentials, and there is no other relativity, no spin–orbit coupling and no counterpoise correction. The second continuum is C-PCM, with 1.2 times the van der Waals radii (1.32 Å for H, and at least 2.4 Å for metals) and no surface tensions. The values in a vacuum are on the same structures. There most ions with two or more negative charges don't bind their last electrons, which only the basis holds in. CCSD(T) is a composite estimate of its basis limit in a vacuum, with ωB97M-V's solvation energy added: Hartree–Fock in quadruple zeta, MP2's correlation extrapolated from triple and quadruple zeta (both by PySCF), and Psi4's DLPNO-CCSD(T) less its local MP2 in triple zeta, with its normal cut-offs, but for a tight one on pairs and looser ones on triples. The bases are jun-cc-pV(n+d)Z for H, B to F and Al to Cl, cc-pwCVnZ for the d block, and aug-cc-pwCVnZ less its highest diffuse shell for the heavier p block, with core potentials from Cu on. The d block's outer cores and the heavier p block's d shells are correlated, and other cores are frozen. On 14 small reactions of ours, the local approximation was 0.014 eV (0.6% of their mean size) from canonical CCSD(T) on average, and at most 0.04 eV (3%), and bound every complex a little too weakly.", "water": "With outer waters, a water molecule's chemical potential is the step from (H₂O)₁₂ to (H₂O)₁₃, by the means of about 16 searches of each. Without them, it's that of one molecule in the continuum, at 55.34 mol/L.", "protons": "With outer waters, the proton's chemical potential is calculated, as the step from (H₂O)₁₂ to H⁺(H₂O)₁₂. Without them it isn't calculated: its hydration free energy is −1112.5 kJ/mol, which Tissandier and colleagues derived from measurements (as given by Kelly, Cramer and Truhlar, J. Phys. Chem. B 111, 408).", "properties": "Charges, spins and Wiberg's bond orders are of ωB97M-V's orbitals in SMD, in intrinsic atomic orbitals that are built on the free atoms' Hartree–Fock orbitals. The frontier levels are that calculation's too, where the lowest empty one is often a diffuse state, and the dipole is about the centre of mass.", "tests": "Of 464 species that were searched again with twice the starts, 13 came out over 14 kJ/mol lower with outer waters, which is 2.5 powers of ten in a constant, and 13 as much higher. The largest fall was 25 kJ/mol. Of 925 searches of outer waters on ions that had several, 1 ended over 25 kJ/mol above their middle one, or the lower of two. Such a stray is left out, but wouldn't be noticed in a complex with a ligand, which nearly always has only one. In 189 reactions with no outer waters, ωB97M-V/def2-QZVPPD was 2.9 kJ/mol from the main method on average (4.2% of their free energies' mean size). In 189 reactions with no outer waters, ωB97M-V by Psi4 was 0.9 kJ/mol from the main method on average (1.3% of their free energies' mean size).", "runs": "The runs below include those on rival forms, whose warnings needn't apply to the forms that are used."}, "doubts": ["Some of these results are doubtful; see the notes after them."], "results": [{"model": "with 12 outer waters", "equation": "[Pt(C₃H₂O₄)(H₂O)₂] ⇌ [Pt(C₃H₂O₄)(OH)(H₂O)]⁻ + H⁺", "known_error": "Against 183 pKa values of complexes and oxoacids that were measured, or follow from measured constants, ωB97M-V's values with 12 outer waters were 1.6 powers of ten off on average (26% of their mean size), with a mean error of −0.3. The other methods' average misses were: PBE0-D3(BJ) 2.2, r²SCAN-D4 2.6, CCSD(T) 2.1 (on 81). Between like-charged cases that differ only in the ion or the ligand, the 1548 changes were off by 55% of their measured mean size, and 90% of the 1221 of a power of ten or more had the right sign. Within one oxidation state, the 563 changes were off by 80% of their measured mean size, and 85% of the 362 of a power of ten or more had the right sign. The check of ωB97M-V, whose marks were 2 powers of ten, 50% and 85%, was missed. For the 50 with this case's charges, the mean error was −1.0, with a standard deviation of 2.2. Too few have this ion or this ligand to give an error for those.", "scatter": "Independent searches of one solute's outer waters scatter by about 6 kJ/mol, which here is a standard deviation of about 1.4 in the value.", "pKa": {"ωB97M-V": 6.8, "PBE0-D3(BJ)": 5.3, "r²SCAN-D4": 5.5, "CCSD(T)": 7.3}, "agreement": "The 4 methods agree in sign, and span 2.0, or 29% of ωB97M-V's value. They share the structures and the model of the water, whose errors aren't in that spread."}, {"model": "with no outer waters", "equation": "[Pt(C₃H₂O₄)(H₂O)₂] ⇌ [Pt(C₃H₂O₄)(OH)(H₂O)]⁻ + H⁺", "known_error": "Against 184 pKa values of complexes and oxoacids that were measured, or follow from measured constants, ωB97M-V's values with no outer waters were 3.7 powers of ten off on average (61% of their mean size), with a mean error of −1.6. The other methods' average misses were: PBE0-D3(BJ) 3.7, r²SCAN-D4 3.6, LC-ωPBE-D3(BJ) 3.8, CCSD(T) 4.3 (on 98). Between like-charged cases that differ only in the ion or the ligand, the 1583 changes were off by 91% of their measured mean size, and 87% of the 1256 of a power of ten or more had the right sign. Within one oxidation state, the 564 changes were off by 118% of their measured mean size, and 85% of the 363 of a power of ten or more had the right sign. The check of ωB97M-V, whose marks were 2 powers of ten, 50% and 85%, was missed. For the 51 with this case's charges, the mean error was −1.4, with a standard deviation of 3.9. Too few have this ion or this ligand to give an error for those.", "pKa": {"ωB97M-V": 3.2, "PBE0-D3(BJ)": 5.5, "r²SCAN-D4": 4.0, "LC-ωPBE-D3(BJ)": 5.9, "CCSD(T)": 5.4}, "agreement": "The 5 methods agree in sign, and span 2.7, or 84% of ωB97M-V's value. They share the structures and the model of the water, whose errors aren't in that spread.", "in_another_continuum": {"ωB97M-V in C-PCM": 2.9}}], "free_energy's_parts_kJ_per_mol": {"ωB97M-V energy in a vacuum": 1302.2, "ωB97M-V SMD solvation": -118.3, "the protons' cited hydration": -1112.5, "B3LYP-D4 nuclear motion, with spin and symmetry": -52.9, "total with no outer waters": 18.5, "ωB97M-V change to the model with outer waters": 20.1, "total with 12 outer waters": 38.6}, "species": [{"species": "[Pt(C₃H₂O₄)(H₂O)₂]", "spin": "singlet", "spins_tried": ["singlet"], "coordination_number": 4, "shape": "square planar", "opposite_each_other": ["H₂O and carboxyl O of C₃H₂O₄", "H₂O and carboxyl O of C₃H₂O₄"], "bonds_to_the_centre": [{"donor": "carboxyl O of C₃H₂O₄", "B3LYP-D4_lengths_Å": [1.994, 1.994], "ωB97M-V_bond_orders": [0.46, 0.46]}, {"donor": "H₂O", "B3LYP-D4_lengths_Å": [2.079, 2.079], "ωB97M-V_bond_orders": [0.32, 0.31]}], "ωB97M-V_charges_e": {"Pt": 0.91, "C₃H₂O₄": -1.34, "H₂O, on average": 0.21}, "most_positive_proton": {"on": "O", "ωB97M-V_charge_e": 0.452, "B3LYP-D4_bond_length_Å": 0.975}, "ωB97M-V_levels_eV": {"highest filled": -9.637, "lowest empty": 0.557}, "ωB97M-V_dipole_D": 17.99, "ωB97M-V_SMD_solvation_energy_kJ_per_mol": -187.0, "CCSD_T1_diagnostic": 0.0184, "B3LYP-D4_zero_point_energy_kJ_per_mol": 279.2, "symmetry_number": 2, "searched": {"relaxations by the learned potential": 440, "constitutions ranked by DFT": 31, "forms that DFT began to relax": 9}, "other_forms": [{"form": "[Pt(C₃H₃O₄)(OH)(H₂O)₂]", "spin": "singlet", "shape": "square planar", "donors": {"carboxyl O of C₃H₃O₄": 1, "H₂O": 2, "OH": 1}, "the_ligands'_movable_protons_are_on": {"carboxyl O": 1}, "free_energy_above_it_with_no_outer_waters_kJ_per_mol": {"ωB97M-V": 32.4, "PBE0-D3(BJ)": 27.7, "r²SCAN-D4": 25.8, "LC-ωPBE-D3(BJ)": 35.2}}], "B3LYP-D4_harmonic_wavenumbers_cm⁻¹": "147i 15i 76 76 100 137 158 202 220 250 336 368 437 442 456 475 586 630 636 647 758 784 787 839 953 967 978 1162 1303 1313 1380 1396 1589 1597 1649 1672 3049 3168 3697 3702 3765 3768", "B3LYP-D4_atoms_Å": "Pt 0.000 0.000 0.000; O -0.334 1.375 1.406; C 0.602 2.171 1.842; O 0.355 3.025 2.695; C 2.017 1.996 1.306; C 2.161 1.939 -0.209; O 1.402 1.114 -0.877; O 2.999 2.632 -0.788; H 2.390 1.034 1.699; H 2.652 2.796 1.698; O 0.238 -1.436 -1.484; O -1.469 -1.207 0.840; H 0.850 -1.145 -2.185; H 0.611 -2.267 -1.137; H -1.565 -1.052 1.798; H -2.348 -1.035 0.457", "its_clusters_with_outer_waters": [{"hydrogen_bonds_given_to_the_outer_waters": 4, "hydrogen_bonds_taken_from_them": 6, "ωB97M-V_charge_on_them_e": 0.12, "B3LYP-D4_bonds_to_the_centre_Å": {"carboxyl O of C₃H₂O₄": [2.001, 2.004], "H₂O": [2.054, 2.058]}, "ωB97M-V_chemical_potential_less_that_with_no_outer_waters_kJ_per_mol": -28.3}], "the_first_cluster's_B3LYP-D4_atoms_Å": "Pt 0.000 0.000 0.000; O -0.122 1.521 1.295; C 0.860 2.344 1.506; O 0.785 3.200 2.396; C 2.128 2.215 0.673; C 1.957 2.005 -0.823; O 1.101 1.123 -1.241; O 2.651 2.635 -1.631; H 2.664 1.327 1.055; H 2.765 3.089 0.846; O 0.059 -1.526 -1.379; O -1.200 -1.154 1.203; H 0.898 -1.516 -1.952; H -0.050 -2.423 -0.955; H -1.297 -0.783 2.138; H -2.110 -1.176 0.767; O -1.345 -0.282 3.671; H -1.380 0.700 3.813; H -2.102 -0.638 4.161; O -3.412 -2.983 -3.560; H -2.837 -3.410 -4.214; H -3.005 -2.100 -3.399; O -2.251 -0.651 -2.666; H -1.898 0.203 -3.004; H -1.450 -1.073 -2.287; O 2.778 1.024 -3.923; H 2.095 1.299 -4.553; H 2.706 1.665 -3.177; O -3.302 -3.876 -0.922; H -2.361 -3.952 -0.659; H -3.290 -3.673 -1.887; O 2.199 -1.436 -2.849; H 2.377 -0.546 -3.252; H 2.180 -2.057 -3.593; O -4.624 0.382 1.650; H -5.507 0.654 1.361; H -4.305 -0.241 0.955; O -0.630 -3.662 0.038; H -0.769 -3.055 0.793; H -0.029 -4.355 0.354; O -0.759 1.623 -3.334; H -0.329 1.558 -4.201; H -0.037 1.477 -2.687; O -3.433 -1.249 -0.186; H -3.126 -0.859 -1.036; H -3.512 -2.219 -0.382; O -1.455 2.460 4.005; H -2.118 2.574 3.287; H -0.627 2.759 3.566; O -2.820 2.486 1.563; H -1.955 2.098 1.328; H -3.455 1.731 1.571"}, {"species": "[Pt(C₃H₂O₄)(OH)(H₂O)]⁻", "spin": "singlet", "spins_tried": ["singlet"], "coordination_number": 4, "shape": "square planar", "opposite_each_other": ["H₂O and carboxyl O of C₃H₂O₄", "OH and carboxyl O of C₃H₂O₄"], "bonds_to_the_centre": [{"donor": "carboxyl O of C₃H₂O₄", "B3LYP-D4_lengths_Å": [2.004, 2.05], "ωB97M-V_bond_orders": [0.43, 0.34]}, {"donor": "OH", "B3LYP-D4_lengths_Å": [2.001], "ωB97M-V_bond_orders": [0.49]}, {"donor": "H₂O", "B3LYP-D4_lengths_Å": [2.082], "ωB97M-V_bond_orders": [0.31]}], "ωB97M-V_charges_e": {"Pt": 0.87, "C₃H₂O₄": -1.44, "H₂O": 0.2, "OH": -0.63}, "most_positive_proton": {"on": "O", "ωB97M-V_charge_e": 0.449, "B3LYP-D4_bond_length_Å": 0.974}, "ωB97M-V_levels_eV": {"highest filled": -8.59, "lowest empty": 0.713}, "ωB97M-V_dipole_D": 11.93, "ωB97M-V_SMD_solvation_energy_kJ_per_mol": -305.3, "CCSD_T1_diagnostic": 0.0184, "B3LYP-D4_zero_point_energy_kJ_per_mol": 244.9, "symmetry_number": 1, "searched": {"relaxations by the learned potential": 440, "constitutions ranked by DFT": 32, "forms that DFT began to relax": 18}, "other_forms": [{"form": "[Pt(C₃H₃O₄)(OH)₂(H₂O)]⁻", "spin": "singlet", "shape": "square planar", "donors": {"carboxyl O of C₃H₃O₄": 1, "H₂O": 1, "OH": 2}, "the_ligands'_movable_protons_are_on": {"carboxyl O": 1}, "free_energy_above_it_with_no_outer_waters_kJ_per_mol": {"ωB97M-V": 36.4, "PBE0-D3(BJ)": 31.0, "r²SCAN-D4": 27.7, "LC-ωPBE-D3(BJ)": 39.7}}], "B3LYP-D4_harmonic_wavenumbers_cm⁻¹": "72 77 85 97 130 139 156 203 226 238 320 356 431 455 467 544 584 618 642 750 771 838 923 953 969 975 1161 1298 1329 1399 1400 1589 1625 1650 3050 3165 3704 3773 3784", "B3LYP-D4_atoms_Å": "Pt 0.000 0.000 0.000; O 1.732 0.821 0.585; C 1.832 2.060 0.968; O 2.927 2.543 1.274; C 0.564 2.899 1.069; C -0.318 2.930 -0.177; O -0.677 1.804 -0.701; O -0.694 4.016 -0.640; H -0.045 2.462 1.880; H 0.832 3.922 1.351; O -1.772 -0.906 -0.611; O 0.593 -1.811 0.612; H 1.496 -1.732 0.955; H -1.971 -0.734 -1.549; H -1.720 -1.875 -0.527", "its_clusters_with_outer_waters": [{"hydrogen_bonds_given_to_the_outer_waters": 3, "hydrogen_bonds_taken_from_them": 7, "ωB97M-V_charge_on_them_e": -0.26, "B3LYP-D4_bonds_to_the_centre_Å": {"carboxyl O of C₃H₂O₄": [2.016, 2.042], "OH": [2.018], "H₂O": [2.065]}, "ωB97M-V_chemical_potential_less_that_with_no_outer_waters_kJ_per_mol": -15.3}], "the_first_cluster's_B3LYP-D4_atoms_Å": "Pt 0.000 0.000 0.000; O 1.719 0.617 0.854; C 1.809 1.738 1.500; O 2.878 2.084 2.019; C 0.565 2.604 1.634; C -0.159 2.917 0.332; O -0.440 1.939 -0.469; O -0.486 4.084 0.072; H -0.147 2.046 2.267; H 0.820 3.539 2.141; O -1.766 -0.628 -0.866; O 0.383 -1.921 0.485; H 1.340 -2.036 0.642; H -1.918 -0.291 -1.813; H -1.808 -1.630 -0.905; O 2.008 -1.994 4.003; H 2.176 -2.839 4.445; H 1.061 -2.036 3.720; O -2.210 0.218 -3.285; H -3.160 0.377 -3.398; H -1.784 1.118 -3.324; O 3.208 4.553 3.227; H 4.143 4.579 3.478; H 3.089 3.672 2.801; O -2.094 0.377 3.205; H -1.570 -0.445 3.086; H -2.578 0.493 2.362; O -3.527 6.968 -1.981; H -3.412 7.230 -2.906; H -3.149 6.056 -1.930; O -3.586 0.671 0.759; H -4.360 0.111 0.922; H -2.999 0.133 0.178; O -1.454 -3.254 -0.818; H -2.016 -3.729 -0.187; H -0.653 -2.960 -0.295; O -4.451 2.661 -0.975; H -4.136 1.958 -0.356; H -4.814 2.179 -1.733; O -0.546 -1.970 2.964; H -0.238 -2.003 2.007; H -1.061 -2.779 3.102; O -2.506 4.427 -1.801; H -3.204 3.796 -1.499; H -1.789 4.345 -1.127; O 3.163 -1.704 1.463; H 2.828 -1.852 2.377; H 2.861 -0.798 1.253; O -0.893 2.555 -3.131; H -0.589 2.319 -2.226; H -1.526 3.280 -2.935"}], "notes_on_the_results": {"doubts": ["[Pt(C₃H₂O₄)(H₂O)₂]: It has an imaginary wavenumber of 147i cm⁻¹, which was counted as real, so it may not be a minimum."]}, "run_times": ["a search by a learned potential (OrbMol-v2, with a cheap continuum), with single points and forces by B3LYP-D4 in C-PCM water in PySCF, 3 runs (21 to 22 atoms): 285 to 330 s each on 16 vCPUs (AMD EPYC).", "relaxation of the likeliest forms by B3LYP-D4 in C-PCM water, in PySCF, 5 runs (16 to 19 atoms): 308 to 1,019 s each on 8 vCPUs (AMD EPYC).", "a search by a learned potential (OrbMol-v2, with a cheap continuum), with single points by B3LYP-D4 in C-PCM water in PySCF (3 atoms): 18 s on 8 vCPUs (AMD EPYC).", "relaxation of the likeliest forms by B3LYP-D4 in C-PCM water, in PySCF (3 atoms): 17 s on 4 vCPUs (AMD EPYC).", "vibrations by B3LYP-D4 in C-PCM water, in PySCF (3 atoms): 5 s on 4 vCPUs (AMD EPYC).", "def2-TZVPD single points in PySCF, in four functionals in SMD water, and in ωB97M-V also in C-PCM and a vacuum, 9 runs (3 to 19 atoms): 11 to 710 s each on 4 vCPUs (AMD EPYC).", "vibrations by B3LYP-D4 in C-PCM water, in PySCF, 5 runs (15 to 19 atoms): 169 to 319 s each on 16 vCPUs (AMD EPYC, Intel Xeon).", "a search of outer waters by a learned potential (OrbMol-v2, with a cheap continuum), 2 runs (51 to 52 atoms): 1,036 to 1,210 s each on 32 vCPUs (AMD EPYC).", "relaxation with outer waters by B3LYP-D4 in C-PCM water, in PySCF, 3 runs (51 to 52 atoms): 681 to 1,725 s each on 16 vCPUs (AMD EPYC).", "vibrations with outer waters by B3LYP-D4 in C-PCM water, in PySCF, 4 runs (51 to 52 atoms): 1,297 to 2,038 s each on 32 vCPUs (AMD EPYC, Intel Xeon).", "def2-TZVPD single points in PySCF, in three functionals in SMD water (52 atoms): 766 s on 32 vCPUs (AMD EPYC).", "a search by a learned potential (OrbMol-v2, with a cheap continuum and a closed-shell stand-in for the centre), with single points and forces by B3LYP-D4 in C-PCM water in PySCF (18 atoms): 412 s on 16 vCPUs (AMD EPYC).", "a search of outer waters by a learned potential (OrbMol-v2, with a cheap continuum), with a closed-shell stand-in for the centre (51 atoms): 1,079 s on 32 vCPUs (AMD EPYC).", "def2-TZVPD single points in PySCF, in three functionals in SMD water (51 atoms): 1,092 s on 16 vCPUs (AMD EPYC)."]}